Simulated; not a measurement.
{"formula": "Li2(OH)I", "space_group": "Pnma", "property": "point defect", "of": {"defect": "Ho on Li's site"}, "method": {"name": "DD-RSH-CAM supercell at one k-point, with the atoms held where r²SCAN left them after a search in PBEsol, and corrected for its size, with the 4f electrons of Ho held in the core, as many as Ho³⁺ has, with a higher spin's energy counted from its closed shell's by a second code", "program": "VASP 6.6.1, with our DFT code for the band gap and the permittivities, our DFT code for the energy of a higher spin against its closed shell, and pydefect 0.10.1 for the correction", "known_error": "This sort of defect wasn't checked systematically, but donors' levels deeper than 0.1 eV were 0.4 eV from measured ones on average, and anion vacancies' 0.2 eV; any level at which the 4f shell of Ho gains or loses an electron is missing, and so is any charge that needs one. None of those checks against measurement had a state whose energy was counted from its closed shell's by a second code, as one is here."}, "notes": ["Charges from +2 to −2 were calculated, in a supercell of 80 atoms whose images lie 12.3 Å apart. There, at one mean-value k-point, away from Γ, VASP relaxed 18 defect structures with PBEsol, and then, with r²SCAN, the best at each charge that the defect held. A relaxation stops, often at its first step in the second functional, once it is predicted to gain under 4 meV more in the first or 8 meV in the second, and that gain is counted. One that runs out of steps may have up to 50 meV left. The size correction (after Kumagai and Oba) uses a static permittivity of 4.3 to 5.0 by axis.", "The 4f electrons of Ho are held in the core, so any band edge, level or trapping that they would bring is left out.", "In our tests on nine oxides of Zn, Cd or main-group metals, DD-RSH-CAM's gap was always wider than the measured one, by 0.7 eV on average. So this gap may be too wide, and levels may lie nearer one edge or both than is given.", "The remaining notes are on the crystal's structure and ground state.", "The gap in r²SCAN is typically 20 to 30% too narrow, by our tests.", "With spin–orbit coupling a gap in r²SCAN is usually too narrow, so it needn't be nearer the real one than the gap without."], "caution": "Some of these results are doubtful; see the notes after them.", "values": {"host_band_gap_eV": 7.33, "stable_charges": [2, 1, 0, -1], "transition_levels": [{"charges": "+2/+1", "above_valence_band_eV": 4.66, "below_conduction_band_eV": 2.67}, {"charges": "+1/0", "above_valence_band_eV": 5.67, "below_conduction_band_eV": 1.66}, {"charges": "0/-1", "above_valence_band_eV": 6.49, "below_conduction_band_eV": 0.85}]}, "structure": {"cell": {"a": 10.335, "b": 5.556, "c": 6.664}, "sites": [["Li", "8d", 0.1095, 0.0004, 0.061], ["O", "4c", 0.4804, 0.25, 0.4177], ["H", "4c", 0.4499, 0.25, 0.2804], ["I", "4c", 0.3258, 0.25, 0.9154]], "relaxed_in": "r²SCAN", "starting_structure": "a calculated one from the Materials Project"}, "ground_state": {"method": "r²SCAN", "program": "our DFT code", "energy_above_hull_meV_per_atom": 0, "magnetic_order": "none"}, "notes_on_the_results": {"notes": ["VASP then ran DD-RSH-CAM on five of the defect's structures and on the perfect cell, with the atoms held. Those are the states that were stable in r²SCAN or might become so, and the hybrid hasn't tested any other charge. The valence-band top is the perfect cell's highest level, moved by r²SCAN's step from its k-point to the true top, and the gap of 7.3 eV is DD-RSH-CAM's by our DFT code. These values leave out spin–orbit coupling, which narrows the ground state's gap by 0.24 eV. DD-RSH-CAM's share of exact exchange falls from 100% at short range to 37% at long range, which is the inverse of the crystal's electronic permittivity, and is half way between at 0.4 Å.", "As the Fermi level rises through the gap, the defect's charge goes from +2 to +1, then 0, then −1. (+2/+1) lies 4.66 eV above the valence-band top and 2.67 eV below the conduction-band bottom. (+1/0) lies 5.67 eV above the valence-band top and 1.66 eV below the conduction-band bottom. (0/−1) lies 6.49 eV above the valence-band top and 0.85 eV below the conduction-band bottom.", "At a charge of +2, it has 2 O at 2.17 to 2.22 Å, 1 H at 2.63 Å and 2 I at 3.02 to 3.06 Å, where Li had 2 O at 1.93 Å, 1 H at 2.41 Å and 2 I at 2.81 Å, and lies 1.0 Å off the site, and one H atom has moved 1.1 Å away from the defect's site. At a charge of +1, with one unpaired electron and 90% of the atoms' spin on one Ho, it has 2 O at 2.19 to 2.23 Å, 1 H at 2.67 Å and 1 I at 3.02 Å, where Li had 2 O at 1.93 Å, 1 H at 2.41 Å and 2 I at 2.81 Å (of which 1 I is now 3.45 Å away), and lies 1.2 Å off the site, and one H atom has moved 1.1 Å away from the defect's site. At a charge of 0, with two unpaired electrons and 50% of the atoms' spin on one Ho, it has 2 O at 2.27 to 2.33 Å, 2 H at 2.69 to 2.74 Å and 2 I at 2.97 to 3.13 Å, where Li had 2 O at 1.93 Å, 2 H at 2.41 Å and 2 I at 2.81 Å, and lies 0.8 Å off the site, and one I atom has moved 1.0 Å away from the defect's site. At a charge of −1, with one unpaired electron and 57% of the atoms' spin on one Ho, it has 2 O at 2.33 Å, 2 H at 2.51 to 2.77 Å and 2 I at 3.04 to 3.21 Å, where Li had 2 O at 1.93 Å, 2 H at 2.41 Å and 2 I at 2.81 Å, and lies 0.8 Å off the site, and one I atom has moved 1.1 Å away from the defect's site.", "Where a closed shell's last filled and first empty orbitals lay close in energy and were at least partly localised, our DFT code relaxed it in r²SCAN both without spin and as a triplet. For the charge of 0, where they lay 0.89 eV apart, the triplet was then relaxed in VASP too, and there it lies 0.13 eV lower than the closed shell, and so takes its place. So the spin at 0 is unsure in r²SCAN. Our DFT code then ran DD-RSH-CAM on both spins, each held at its own structure in r²SCAN. The higher spin's energy is VASP's for the closed shell plus our DFT code's difference, and its atoms' spins are our DFT code's, by Hirshfeld's partition. In DD-RSH-CAM the triplet at 0 is 0.13 eV lower than the closed shell, and takes its place. That is too near for DD-RSH-CAM to settle the spin. No state with opposed spins and no net moment was sought.", "At a charge of +1, DD-RSH-CAM leaves a force of 0.7 eV/Å, net of any in the perfect cell, on an atom, so that state might gain up to some tenths of an eV by relaxing.", "Each charge's spin was chosen at a k-point that splits degenerate levels, and in PBEsol unless another came close there or a triplet was run as above, so a higher one may be the true one. Only the nearest neighbours are listed, so longer bonds may be left out.", "The remaining notes are on the crystal's structure and ground state.", "The competing phase LiI in space group P6_3mc has its ions in tetrahedra, and isn't the usual form, which is rock salt."]}, "run_times": {"this_property": ["Our DFT code, r²SCAN DFPT permittivity and Born charges with their ground state (20 atoms, 24 k-points, further k-points of its own for the field's response): 18 s on 16 vCPUs (AMD EPYC).", "Our DFT code, RPA@r²SCAN dielectric matrix at one q-point with its ground state (20 atoms, 2 k-points, 1,596 empty bands, 150 eV screening cutoff): 42 s on 16 vCPUs (AMD EPYC).", "Our DFT code, DD-RSH-CAM single point (20 atoms, 18 k-points): 42 s on 16 vCPUs (AMD EPYC).", "Our DFT code, DD-RSH-CAM's screened stand-in single point with band energies (20 atoms, 18 k-points, bands at 2 k-points): 80 s on 16 vCPUs (AMD EPYC).", "Our DFT code, r²SCAN single point (20 atoms, 24 k-points): 11 s on 4 vCPUs (AMD EPYC).", "Our DFT code, HSE06 single point with band energies (20 atoms, 18 k-points, bands at 2 k-points): 52 s on 16 vCPUs (AMD EPYC).", "Our DFT code, r²SCAN single point with band energies (20 atoms, 64 k-points, bands at 4 k-points): 17 s on 4 vCPUs (AMD EPYC).", "Our DFT code, r²SCAN DFPT Γ-point phonons, permittivity and Born charges with their ground state (20 atoms, 24 k-points, further k-points of its own for the field's response): 28 s on 16 vCPUs (AMD EPYC).", "pydefect, finite-size charge corrections, 23 runs: 2 to 4 s each on 4 vCPUs, summing to 59 s.", "Our DFT code, r²SCAN relaxation of a supercell's atoms, to compare its spins, 2 runs (80 atoms, 1 k-point): 75 s (2 steps) and 3.9 min (spin-polarised, 5 steps) on 4 vCPUs (Intel Xeon).", "Our DFT code, DD-RSH-CAM single point of a supercell, to compare its spins, 2 runs (80 atoms, 1 k-point): 5.4 min and 35 min (spin-polarised) on 4 vCPUs (Intel Xeon).", "Its runs, timed or not, include those on the perfect crystal, and the semilocal search for the defect's structures."]}}